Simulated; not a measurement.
{"formula": "Mg4IrPtSn2", "space_group": "P-6m2", "property": "Bader charges", "method": {"name": "r²SCAN, with Bader's analysis of the density", "program": "our DFT code", "known_error": "In our tests on over 100 crystals, our DFT code's and VASP's mean charges of an element differed by 0.01 e in the median, and by about 0.3 e at most, in perchlorates, where our DFT code's match a calculation with all the electrons."}, "notes": ["A Bader charge is not an oxidation state: in a salt it's usually smaller, and in an alloy it also counts how the atoms share the space.", "Our own script averages the atoms' charges, and gives any maximum of the density on a bond between two like atoms of a non-metal or metalloid to those atoms.", "Electrons between the atoms, as in an electride, count as an atom's unless the density has a maximum there.", "The values leave out spin–orbit coupling."], "values": {"mean_charges_e": {"Mg": 1.55, "Ir": -3.22, "Pt": -2.77, "Sn": -0.11}, "mean_basin_volumes_Å3": {"Mg": 6.6, "Ir": 39.3, "Pt": 37.0, "Sn": 26.0}}, "structure": {"cell": {"a": 4.565, "c": 8.573}, "sites": [["Mg", "2g", 0, 0, 0.3217], ["Mg", "2h", "1/3", "2/3", 0.169], ["Ir", "1a", 0, 0, 0], ["Pt", "1d", "1/3", "2/3", 0.5], ["Sn", "1e", "2/3", "1/3", 0], ["Sn", "1f", "2/3", "1/3", 0.5]], "relaxed_in": "r²SCAN", "starting_structure": "a calculated one from the Open Quantum Materials Database"}, "ground_state": {"method": "r²SCAN", "program": "our DFT code", "energy_above_hull_meV_per_atom": 0, "magnetic_order": "none"}, "run_times": {"this_property": ["Our DFT code, r²SCAN single point with Bader charges (8 atoms, 726 k-points): 23 s on 4 vCPUs (AMD EPYC)."]}}